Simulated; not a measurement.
{"formula": "Fe3InGe2", "space_group": "P6/mmm", "property": "Bader charges", "method": {"name": "r²SCAN, with Bader's analysis of the density", "program": "our DFT code", "known_error": "In our tests on over 100 crystals, our DFT code's and VASP's mean charges of an element differed by 0.01 e in the median, and by about 0.3 e at most, in perchlorates, where our DFT code's match a calculation with all the electrons."}, "notes": ["A Bader charge is not an oxidation state: in a salt it's usually smaller, and in an alloy it also counts how the atoms share the space.", "Our own script averages the atoms' charges, and gives any maximum of the density on a bond between two like atoms of a non-metal or metalloid to those atoms.", "Electrons between the atoms, as in an electride, count as an atom's unless the density has a maximum there.", "The remaining notes are on the crystal's structure and ground state.", "r²SCAN puts the magnetic metals Cr, Fe and Co too low in energy beside many of their compounds, so one that has been made can seem unstable, most of all where that element is among its competing phases.", "r²SCAN can give a metal moments that are too large, or that the real one lacks, and can choose the wrong order."], "values": {"mean_charges_e": {"Fe": 0.08, "In": 0.26, "Ge": -0.25}, "mean_basin_volumes_Å3": {"Fe": 12.2, "In": 20.8, "Ge": 18.0}}, "structure": {"cell": {"a": 5.205, "c": 3.978}, "sites": [["Fe", "3f", 0.5, 0, 0], ["In", "1a", 0, 0, 0], ["Ge", "2d", "1/3", "2/3", 0.5]], "relaxed_in": "r²SCAN", "starting_structure": "a calculated one, made by putting other elements into a structure from the Materials Project or the Crystallography Open Database and relaxing it with the learned potential PET-OMat"}, "ground_state": {"method": "r²SCAN", "program": "our DFT code", "energy_above_hull_meV_per_atom": 58, "magnetic_order": "antiferromagnetic"}, "run_times": {"this_property": ["Our DFT code, r²SCAN single point with Bader charges (12 atoms, 700 k-points, spin-polarised): 22 s on 16 vCPUs (AMD EPYC)."]}}